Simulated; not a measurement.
{"formula": "AgAl3As2Te2", "space_group": "P-4m2", "property": "point defect", "of": {"defect": "Tb on Ag's site"}, "method": {"name": "r²SCAN+rVV10 supercell at one k-point, searched from several starting structures in PBEsol, corrected for its size, and set against HSE06's band edges, with the 4f electrons of Tb held in the core, as many as Tb³⁺ has", "program": "VASP 6.6.1, with our DFT code for the band edges and the permittivity, and pydefect 0.10.1 for the correction", "known_error": "This sort of defect wasn't checked systematically, but donors' levels deeper than 0.1 eV were 0.4 eV from measured ones on average, and anion vacancies' 0.6 eV; any level at which the 4f shell of Tb gains or loses an electron is missing, and so is any charge that needs one; formation energies were 0.5 eV off for Schottky and Frenkel pairs, nearly all in halides, and a like calculation of neutral oxygen vacancies was 0.8 eV off."}, "notes": ["Charges from +2 to −2 were calculated, in a supercell of 64 atoms whose images lie 11.7 Å apart. There, at one mean-value k-point, away from Γ, VASP relaxed 20 defect structures with PBEsol, and then, with r²SCAN+rVV10, the best at each charge that the defect held. A relaxation stops, often at its first step in the second functional, once it is predicted to gain under 4 meV more in the first or 8 meV in the second, and that gain is counted. One that runs out of steps may have up to 50 meV left. The size correction (after Kumagai and Oba) uses a static permittivity of 9.8.", "The 4f electrons of Tb are held in the core, so any band edge, level or trapping that they would bring is left out.", "Only the nearest neighbours are listed, so longer bonds may be left out.", "The remaining notes are on the crystal's structure and ground state.", "r²SCAN+rVV10 puts Cu's and Ag's filled d levels too high, so such a compound's gap is typically 0.6 to 1.1 eV too narrow, and can close."], "caution": "Some of these results are doubtful; see the notes after them.", "values": {"host_band_gap_eV": 1.53, "stable_charges": [2, 1, 0], "further_charges_may_be_stable": true, "transition_levels": [{"charges": "+2/+1", "above_valence_band_eV": 0.93, "below_conduction_band_eV": 0.6, "kind": "electron localised at the defect"}, {"charges": "+1/0", "above_valence_band_eV": null, "below_conduction_band_eV": null}], "formation_energy_with_fermi_level_at_valence_band_top_eV": {"+2": 0.9, "+1": 1.84, "0": null}, "formation_energy_with_fermi_level_in_mid_gap_eV": 2.44, "growth_for_these_energies": {"favours_the_defect": "most", "chemical_potentials_from_elements_at_0_K_eV": {"Tb": -3.38, "Ag": 0.0}, "in_equilibrium_with": ["the phases into which the crystal would decompose, in its place", "elemental Ag", "solid AgAlTe₂ from the Materials Project", "solid Al₂Te₃ from the Materials Project", "solid Tb₂Te₃ from the Materials Project"]}, "unpaired_electrons_outside_4f_shells": {"+2": 0, "+1": 1}, "capture_of_a_carrier": {"charge_before": 1, "captures": "hole", "zero_phonon_line_eV": 0.93, "relaxation_energy_eV": 0.1, "mean_phonon_energy_meV": null, "huang_rhys_factor": null, "classical_barrier_to_nonradiative_capture_eV": null, "emission_peak_if_radiative_eV": 0.83, "emission_width_at_300_K_eV": 0.17}}, "structure": {"cell": {"a": 4.123, "c": 12.369}, "sites": [["Ag", "1a", 0, 0, 0], ["Al", "1d", 0, 0, 0.5], ["Al", "2f", 0.5, 0.5, 0.2775], ["As", "2g", 0, 0.5, 0.3886], ["Te", "2g", 0, 0.5, 0.8522]], "relaxed_in": "r²SCAN+rVV10", "starting_structure": "a calculated one, made by putting other elements into a structure from the Materials Project or the Crystallography Open Database and relaxing it with the learned potential PET-OMat"}, "ground_state": {"method": "r²SCAN+rVV10", "program": "our DFT code", "energy_above_hull_meV_per_atom": 32, "magnetic_order": "none"}, "notes_on_the_results": {"notes": ["Aligned by the mean electrostatic potential, HSE06's valence-band top lies 0.30 eV below r²SCAN+rVV10's, and its conduction-band bottom 0.13 eV above r²SCAN+rVV10's, whose gap is 1.10 eV with the supercell's settings. These values leave out spin–orbit coupling, which narrows the ground state's gap by 0.03 eV. Unless it is said below, a deep level stays put while those edges move, so its depth changes by that edge's shift.", "At the level (+2/+1) the electron is localised on a single Tb (one with 4 Te neighbours). Its energy is taken from the orbital that it fills, in the distorted cell with that orbital empty, since r²SCAN would spread it out, and moves with the conduction-band bottom from r²SCAN to HSE06. The level (+1/0) isn't given: a further electron may well be held like the one before it, but this method can't show how deeply. It isn't known whether the defect can turn negative.", "At a charge of +2, it has 4 Te at 2.89 to 2.95 Å, where Ag had 4 Te at 2.76 Å, and lies 0.3 Å off the site. At a charge of +1 the defect has the localised electron. 69% of its orbital is on one Tb. The Tb's 4 bonds to Te, of 2.89 to 2.95 Å, change by between −0.01 and +0.03 Å. The Tb moves 0.36 Å relative to those neighbours.", "At a charge of 0 it or the atoms near it can rearrange, but the best such structure that was found misses being stable by 0.42 eV where it comes nearest: it has 4 Te at 2.91 Å, where Ag had 4 Te at 2.76 Å, and lies 0.3 Å off the site.", "These energies put the crystal 32 meV per atom above its competing phases of other formulas, so it is taken as level with them, which narrows the chemical potentials' range or fixes them.", "At a charge of +1 the defect can capture a hole from the valence-band top, which frees 0.93 eV. The atoms then move, by 7.9 amu^½ Å in mass-weighted distance, and give 0.10 eV to phonons, so the emission peaks at 0.83 eV. Of that relaxation, 0.04 eV is the correction for the cell's size, mostly for the ions' polarisation beyond it. The motion and its forces are only those within the cell. They relax too little within the cell for the phonons' energy to be told from noise, but by a classical estimate the band is 0.17 eV wide at half its height at 300 K. As it came, that energy is 24 meV, for a Huang–Rhys factor of 4.1, which is only for information. The two states' parabolas cross 1.8 eV up, which is the classical barrier to capture without light. Any error in HSE06's gap passes into these energies. This isn't the light of a transition within Tb's own d or f shells, which wasn't calculated. With so little relaxation the barrier can't be told from noise either. In our tests in GaN, this method's emission peaks were 0.15 to 0.9 eV too low.", "These further numbers aren't settled. By r²SCAN+rVV10's own states, at +2, +1, 0 and −1, without the trapped one, (+1/0) lies 0.28 eV inside the conduction band. A carrier in a wide orbital is counted from its band edge there, and moves with it from r²SCAN to HSE06. The energy of so spread an electron depends on the cell. At its one k-point, the perfect crystal's lowest empty level lies 0.28 eV above the conduction-band bottom.", "These numbers aren't settled, and are only for information. With the Fermi level at the valence-band top, the formation energy came out at 3.31 eV or less at a charge of 0. A bound isn't a run's energy, but that of the next charge with a weakly bound carrier added."]}, "run_times": {"this_property": ["Our DFT code, r²SCAN single point, 2 runs (8 atoms): 10 s (50 k-points) and 10 s (243 k-points) on 4 vCPUs.", "Our DFT code, r²SCAN single point with band energies, 2 runs (8 atoms, 50 k-points): 9 s (bands at 10 k-points) and 12 s (bands at 42 k-points) on 4 vCPUs (AMD EPYC).", "Our DFT code, HSE06 single point with band energies (8 atoms, 147 k-points, bands at 3 k-points): 1.8 min on 16 vCPUs (AMD EPYC).", "Our DFT code, r²SCAN single point with band energies (8 atoms, 147 k-points, bands at 4 k-points): 8 s on 4 vCPUs (AMD EPYC).", "Our DFT code, r²SCAN DFPT Γ-point phonons, permittivity and Born charges with their ground state (8 atoms, 128 k-points, 432-point k-mesh for the density and further k-points of its own for the field's response): 54 s on 16 vCPUs (AMD EPYC).", "pydefect, finite-size charge corrections, 27 runs: 2 to 6 s each on 4 vCPUs (AMD EPYC), summing to 73 s.", "Its runs, timed or not, include those on the perfect crystal, and any on an element, but not those behind its hull of competing phases."]}}